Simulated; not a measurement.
{"formula": "Ag2CuAsO4", "space_group": "P1", "property": "point defect", "of": {"defect": "Mg on Cu's site"}, "method": {"name": "HSE06 supercell at one k-point, with the atoms held where r²SCAN left them after a search in PBEsol, and corrected for its size", "program": "VASP 6.6.1, with our DFT code for the band gap and the permittivities, and pydefect 0.10.1 for the correction", "known_error": "Twenty donors' levels were 0.13 eV from measured ones on average, but the eight deeper than 0.1 eV were 0.3 off and the worst 1.2."}, "notes": ["Charges from +1 to −1 were calculated, in a supercell of 64 atoms whose images lie 10.1 Å apart. There, at one mean-value k-point, away from Γ, VASP relaxed ten defect structures with PBEsol, and then, with r²SCAN, the best at each charge that the defect held. A relaxation stops, often at its first step in the second functional, once it is predicted to gain under 4 meV more in the first or 8 meV in the second, and that gain is counted. One that runs out of steps may have up to 50 meV left. The size correction (after Kumagai and Oba) uses a static permittivity of 10.7 to 12.7 by axis.", "Only the nearest neighbours are listed, so longer bonds may be left out.", "A shallow level's depth isn't the hybrid's own, since the model takes its mass and permittivity from the study in r²SCAN.", "The remaining notes are on the crystal's structure and ground state.", "r²SCAN binds monovalent Cu in oxides too weakly against divalent Cu and the metal, by about 0.1 eV for each Cu atom in our test against measurement. So it makes Cu₂O unstable against CuO and Cu, though the real one is stable.", "r²SCAN puts Cu's and Ag's filled d levels too high, so such a compound's gap is typically 0.8 to 1.5 eV too narrow, and can close."], "caution": "Some of these results are doubtful; see the notes after them.", "values": {"host_band_gap_eV": 1.1, "stable_charges": [1, 0], "transition_levels": [{"charges": "+1/0", "above_valence_band_eV": 0.99, "below_conduction_band_eV": 0.11, "kind": "shallow donor"}]}, "structure": {"cell": {"a": 4.998, "b": 5.058, "c": 5.294, "alpha": 63.7, "beta": 64.95, "gamma": 85.22}, "sites": [["Ag", "1a", 0, 0, 0], ["Ag", "1a", 0.1661, 0.7502, 0.5344], ["Cu", "1a", 0.3814, 0.6061, 0.9755], ["As", "1a", 0.7407, 0.3126, 0.4837], ["O", "1a", 0.0924, 0.2628, 0.2618], ["O", "1a", 0.5272, 0.9908, 0.6308], ["O", "1a", 0.6147, 0.5976, 0.2576], ["O", "1a", 0.753, 0.3794, 0.7667]], "relaxed_in": "r²SCAN", "starting_structure": "a calculated one from the Alexandria database"}, "ground_state": {"method": "r²SCAN", "program": "our DFT code", "energy_above_hull_meV_per_atom": 71, "magnetic_order": "none"}, "notes_on_the_results": {"notes": ["VASP then ran HSE06 on two of the defect's structures and on the perfect cell, with the atoms held. Those are the states that were stable in r²SCAN or might become so, and the hybrid hasn't tested any other charge. The valence-band top is the perfect cell's highest level, moved by r²SCAN's step from its k-point to the true top, and the gap of 1.1 eV is HSE06's by our DFT code.", "As the Fermi level rises through the gap, the defect's charge goes from +1 to 0. (+1/0) is shallow: no deeper state of its electron was found, and a hydrogen-like model with a calculated band mass of 1.1 free-electron masses binds it by roughly 0.11 eV. No negative state was found to be stable in the gap.", "Counting from the valence-band top, the study from r²SCAN's energies, in the same gap, has (+1/0) shallow, about 0.11 eV from the conduction-band bottom by a hydrogen-like model.", "At a charge of +1, it has 4 O at 1.95 Å, where Cu had 4 O at 1.90 to 2.24 Å, and lies 0.5 Å off the site.", "In HSE06 some of the charge is in a band at a charge of 0, so that state is left out.", "At a charge of −1 the extra electrons spread widely from each of the search's usual starting structures that settled in PBEsol, whose conduction band lies too low. So four distorted starting structures were relaxed again at a k-point where that band lies 0.56 eV higher. None gave a settled structure with those electrons localised in the gap. A DX centre isn't ruled out.", "These further numbers aren't settled. A state at a charge of 0 isn't counted, since some of the charge is in a band. If it is counted, then by HSE06's own states, at +1 and 0, (+1/0) lies 0.15 eV inside the conduction band. The energy of so spread an electron depends on the cell. At its one k-point, the perfect crystal's lowest empty level lies 0.55 eV above the conduction-band bottom, and the electron gains up to 0.15 eV by exchange with itself."]}, "run_times": {"this_property": ["Our DFT code, r²SCAN single point (8 atoms, 100 k-points): 7 s on 4 vCPUs (Intel Xeon 6975P-C).", "Our DFT code, HSE06 single point with band energies (8 atoms, 150 k-points, bands at 2 k-points): 2.1 min on 16 vCPUs (AMD EPYC).", "Our DFT code, r²SCAN single point with band energies (8 atoms, 180 k-points, bands at 4 k-points): 24 s on 4 vCPUs (Intel Xeon 6975P-C).", "Our DFT code, r²SCAN DFPT Γ-point phonons, permittivity and Born charges with their ground state (8 atoms, 216 k-points, further k-points of its own for the field's response): 1.9 min on 16 vCPUs (AMD EPYC).", "pydefect, finite-size charge corrections, 10 runs: 2 to 3 s each on 4 vCPUs (AMD EPYC), summing to 22 s.", "Its runs, timed or not, include those on the perfect crystal, and the semilocal search for the defect's structures."]}}